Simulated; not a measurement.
{"fragment": "N2", "formula": "N2", "covered_by": "O*, 10 in the cell, or 9.8 a nm²", "face": "Ru(0001)", "about": "Part of a network of reactions for the thermal atomic layer deposition of Ru on itself. The slab was cut from the crystal at rev-vdW-DF2's lattice (a = 2.711, c = 4.276 Å), and is 6.4 Å thick, with its lowest 50% of atoms held. In rev-vdW-DF2's tests of this slab with Cl, CO and an adatom, a finer k-mesh than the energies' moved an energy of adsorption by up to 0.01 eV (0.5%), a wider cell (where the site was the same) by 0.01 eV (0.6%), and more held layers by 0.07 eV (3.3%), where the percentages are of those energies' mean size.", "method": "Plane-wave PAW DFT in our DFT code. rev-vdW-DF2 made the structures and vibrations, from starts that learned potentials proposed, and r²SCAN+rVV10, optB88-vdW and RPBE are single points on those structures. optB88-vdW is close kin to rev-vdW-DF2, so their agreement shows little. RPBE has no dispersion, so it binds large fragments too weakly, to the slab and to each other. A star marks what is adsorbed. Energies are electronic, with no zero-point energy unless they say so. PET-MAD ran with D3 dispersion. The slab is Ru64, with its lowest 32 atoms held, in a cell of 1.02 nm² by 22.5 Å, with a dipole correction. Its k-mesh is 2×2 shifted for structures and 3×3 shifted for energies, which are extrapolated from a Gaussian smearing of 0.2 eV. Each energy had a search for lower electronic states. rev-vdW-DF2's also tested for a magnet, and the other methods have spin only where it found one. In a bond or a structure the slab's atoms are marked (s) and the layer's (l), and z is from the slab's highest atom under the layer alone. Atoms count as bonded within 1.22 times the sum of their covalent radii plus 0.1 Å, and hollows of different stacking aren't told apart. Wavenumbers are with the slab held still, so by the reduced mass the stretch of a bond to one of its atoms is too low, by up to about half where that atom is much the lighter. The layer is held still too, so the stretch of a heavy atom's bond to one of its light atoms can be several times too low. The layer's copies are spectators, and whatever the equation names is added to them. Every structure has that same count, which stay whole on the slab but are arranged anew, and its energy is taken against the layer alone, as its own search arranged it, which needn't be the lowest way. What is added can squeeze the spectators into the rest of a small cell, which can cost more than on a wide face at this coverage. Only a metal atom that is added, bare or in a complex, may bond to spectators, and not if one of its ligands is their like. Any other bond to one counts as another species, and so as another step. Whether such a layer would form, or last at a process's temperature, isn't tested here.", "the_layer_alone_in_rev-vdW-DF2": {"copies_by_their_bonds": {"O to 3 Ru": 10}}, "known_errors": ["Against 9 binding energies of H, O and small molecules on Ru, Rh and Ir, derived from measurements, the mean absolute error was 0.33 eV (29% of the mean size) in rev-vdW-DF2, 0.49 (43%) in r²SCAN+rVV10, 0.33 (29%) in optB88-vdW and 0.29 (25%) in RPBE. In rev-vdW-DF2, all of them were too strong. RPBE's error is mostly that of NH₃ and two alkanes, which it binds too weakly or not at all. In rev-vdW-DF2, 7 differences between them of over 0.2 eV (0.61 on average) were 25% off, and 100% had the right sign. So rev-vdW-DF2 missed our pass mark (0.2 eV and 25%, with differences under 50% off and 85% right in sign). Trends between faces are barely tested. No measured case had a halogen, a precursor or a large ligand, or was on Mo or a compound.", "That check is of clean faces. Among spectators only two values were checked, water's binding among O on Ru and CO's barrier to burning among O on Rh (with 0.44 of a layer, against the measured 0.5), and the mean absolute error was 0.18 eV (20% of the mean size) in rev-vdW-DF2, 0.33 (37%) in r²SCAN+rVV10, 0.18 (21%) in optB88-vdW and 0.27 (30%) in RPBE. These are too few for a pass.", "A lower arrangement may exist. A fragment that is no step's reactant has seldom had such a start.", "Of 161 random states and tops on covered faces, a search twice as long from another seed found one lower by over 0.1 eV for 29 (18%), by 1.12 eV at most, and only a higher one for 25. It found one for 1 of the 2 that had none.", "In 14 random cases with no spin in the narrower cells, VASP's r²SCAN+rVV10 gave the saddles' heights over their two ends within 0.008 eV of this program's on average (1.0% of their mean size), and 0.04 eV at worst."], "search": "The learned potential PET-MAD relaxed 72 starts, and then 32 changes to the lowest. Another learned potential relaxed the lowest again. DFT relaxed 4 of the proposed structures.", "reaction": "N2(g) → N2*", "its_energy_eV": {"covered": {"rev-vdW-DF2": -0.56, "r²SCAN+rVV10": -0.71, "optB88-vdW": -0.56, "RPBE": -0.01, "range": "0.70 eV, 152% of their mean size (0.15 eV without RPBE)", "signs": "too near zero to tell"}, "clean": {"rev-vdW-DF2": -0.74, "r²SCAN+rVV10": -0.84, "optB88-vdW": -0.73, "RPBE": -0.31}}, "rise_from_the_clean_face_eV": {"rev-vdW-DF2": 0.18, "r²SCAN+rVV10": 0.13, "optB88-vdW": 0.17, "RPBE": 0.3, "range": "0.17 eV, 87% of their mean size (0.05 eV without RPBE)", "signs": "agree"}, "in_rev-vdW-DF2": {"bonded": "N to 1 Ru", "bonded_on_the_clean_face": "N to 1 Ru", "bonds_to_the_slab_Å": {"N1–Ru(s)": [2.01]}, "own_bonds_Å": {"N1–N2": 1.11}, "bader_charge_e": -0.11, "bader_charges_e": {"N1": -0.23, "N2": 0.12}, "work_function_eV": {"the_layer_alone": 6.38, "with_it": 6.28}, "wavenumbers_cm-1": "73 73 298 327 336 2196", "to_the_nearest_spectators_Å": ["N1–O(l) 3.15", "N1–O(l) 3.19", "N1–O(l) 3.19"], "structure_Å": "N1 0.00 0.00 1.93; N2 0.00 -0.04 3.04; Ru(s) 0.00 0.05 -0.08; O(l) 0.00 -3.09 1.34; O(l) 2.65 -1.60 1.14; O(l) -2.64 -1.60 1.15"}, "run_times": ["a search for a fragment's layers with the learned potential PET-MAD (82 atoms): 707 s on 16 vCPUs (AMD EPYC).", "anneals by molecular dynamics, and relaxations with a learned potential, and not DFT (74 atoms): 107 s on one shared H100.", "relaxations with a learned potential, and not DFT, 2 runs (74 to 76 atoms): 1 to 4 s each on one shared H100.", "rev-vdW-DF2 relaxation of a slab in our DFT code, 8 runs (74 to 76 atoms): 36 to 161 s each on 16 vCPUs (AMD EPYC, Intel Xeon).", "rev-vdW-DF2 single point on a slab in our DFT code, with a search for lower electronic states, 3 runs (74 to 76 atoms): 18 to 307 s each on 16 vCPUs (AMD EPYC, Intel Xeon).", "a search for a fragment's poses with the learned potential PET-MAD (66 atoms): 91 s on 16 vCPUs (AMD EPYC).", "a search for a fragment's poses among spectators with the learned potential PET-MAD (76 atoms): 220 s on 16 vCPUs (Intel Xeon).", "r²SCAN+rVV10 single point on a slab in our DFT code, with a search for lower electronic states, 2 runs (74 to 76 atoms): 125 to 150 s each on 16 vCPUs (AMD EPYC).", "optB88-vdW single point on a slab in our DFT code, with a search for lower electronic states, 2 runs (74 to 76 atoms): 40 to 85 s each on 16 vCPUs (AMD EPYC, Intel Xeon).", "RPBE single point on a slab in our DFT code, with a search for lower electronic states, 2 runs (74 to 76 atoms): 33 to 46 s each on 16 vCPUs (AMD EPYC).", "rev-vdW-DF2 force constants of an adsorbate by finite differences in our DFT code (76 atoms): 373 s on 16 vCPUs (Intel Xeon)."]}